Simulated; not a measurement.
{"film": "amorphous La₂Hf₂O₇", "guest": "Ag", "charge": "0", "method": "Plane-wave PAW DFT in our DFT code, at Γ, in fixed periodic cells with one added atom of the guest. Many starts were proposed by a learned potential, and r²SCAN found every structure here, with a cutoff of 330 eV, coarse grids and a held total spin. Energies are single points at those structures, with a free spin and the program's search for lower electronic states, in r²SCAN, r²SCAN+rVV10 and PBEsol at 570 eV, and in HSE06 and DD-PBE0 at 510 eV. (The cutoffs are smooth, and the program's warnings quote their upper ends, 10% higher.) Another method may prefer another site, spin or path than r²SCAN's. DD-PBE0 is PBE0 with 1/ε∞ of exact exchange, here 0.24. A full shell with a wide gap was tested for a magnetic state only in r²SCAN. There is no spin–orbit coupling, and no thermal or zero-point term. A cell's highest filled and lowest empty Kohn–Sham levels are given where they lie at the guest, shifted for its images, which can put them outside the gap.", "cells": "The film is modelled by 6 periodic cells, with no surface, which were chosen from 8 for a low energy and a wide gap. First the learned potential PET-MAD-S 1.6 quenched them from the melt at a median rate of about 80 K/ps, with springs to keep hot anions from pairing. r²SCAN, in an earlier build of our DFT code, then aged each by keeping whichever of over 100 local disturbances lowered it, and r²SCAN+rVV10 relaxed it to zero stress. This record uses 2 of them.", "check_against_measurements": "This film and charge haven't been checked. In the method's main check, which it missed, singly charged ions' barriers in SiO₂ and As₂Se₃ were about a quarter too low. Six looser comparisons were from 56% too low to 31% too high, and four disputed or doubtful measurements were missed by factors of 2 to 9.", "known_errors": "Cells' barriers scatter by a median 21% of their mean. A missed chain leaves a barrier too high, and a missed site too low. Searched twice as hard from another seed, 11 barriers under 2.8 eV moved by a mean of 7% (37% at worst). Higher ones are usually too high: 11 moved by a mean of 12% (39% at worst), mostly downwards. The RPA, at r²SCAN's structures, differed from 113 full shells' barriers by a mean of 4%, and VASP's r²SCAN from 14 barriers by 1%. In cells four times as large, 9 barriers at charge +1 moved by a mean of 1.4%, and 3 other saddles weren't found again. Real films have rarer and deeper traps, and other defects, than a few small cells do.", "film_alone": {"atoms_in_a_cell": {"Hf": 20, "La": 20, "O": 70}, "density_g_per_cm3": 7.73, "r²SCAN_permittivity_at_Γ_as_a_median_of_three_cells": {"static": 21.91, "optical": 4.13}, "gap_at_Γ_eV": {"r²SCAN": 4.1, "r²SCAN+rVV10": 4.03, "PBEsol": 3.6, "HSE06": 5.19, "DD-PBE0": 5.84}}, "definitions": "A cell's barrier is the highest top on the lowest chain of hops found that takes the guest from its lowest site to a site at least 10 Å away, and counts from the lowest site. The search, in r²SCAN, pulled the guest from the low sites in many directions, ran elastic bands between some of them, converged the saddles that mattered, and relaxed to both sides of each. The other methods were run only at the first site and r²SCAN's one or two highest tops, so they can miss their own highest. It's that atom's own barrier, with no field and no other defect. The charge is the whole cell's, and the barrier has no correction for its images. The film's strain energy is that of its atoms as they stand, with the guest taken away, over the untouched film. Its lasting change compares the last site with the first, each emptied and relaxed. Two of the film's atoms count as bonded up to 0.33 Å over their covalent radii's sum, unless both are Si, Ge, B or P and they share two or more N, O or C neighbours. A bond is listed as broken or made only if their distance also changes by over 0.5 Å, and a metal's contacts with metals, Si or Ge aren't listed.", "this_charge's_mean_energy_over_the_stablest_at_mid-gap_eV": {"r²SCAN": 1.06, "HSE06": 1.3}, "mean_barrier_eV": {"PBEsol": 2.05, "HSE06": 2.23, "DD-PBE0": 2.23}, "methods_spread_percent_of_r²SCAN's": 8, "methods_agree_on_the_cells'_order": true, "rates": {"about": "log₁₀ of the rate a second of such a move, from each method's mean barrier, with an assumed prefactor of 10¹³ a second, no field, and the film and the charge unchanged. An error of 0.2 eV is 1.5 powers of ten at 400 °C.", "100 °C": {"r²SCAN": -16.2, "r²SCAN+rVV10": -16.2, "PBEsol": -14.7, "HSE06": -17.1, "DD-PBE0": -17.1, "r²SCAN's_slowest_and_fastest_cells": [-16.2, -16.2]}, "400 °C": {"r²SCAN": -3.2, "r²SCAN+rVV10": -3.2, "PBEsol": -2.3, "HSE06": -3.7, "DD-PBE0": -3.7, "r²SCAN's_slowest_and_fastest_cells": [-3.2, -3.2]}}, "by_cell": {"cell 1": {"search": "132 pulls and 7 bands met 60 sites and 16 converged saddles, in 6,880 force calls, of which the last 3,789 gained little or nothing.", "barrier_eV": {"PBEsol": 2.06, "HSE06": 2.27, "DD-PBE0": 2.26}, "r²SCAN": {"lowest_site": {"film's_bonds_changed": {"broken": {"Hf–O": 1, "La–O": 9}, "made": {"Hf–O": 1, "La–O": 6}}, "neighbours_Å": "O 2.35, O 2.35, La 3.15, La 3.24", "guest's_Bader_charge_e": 0.0, "cell's_moment_μB": 1.0, "guest's_Hirshfeld_moment_μB": 0.4, "highest_filled_level": {"over_the_film's_valence_edge_eV": 1.81, "share_on_the_guest": 0.47}, "lowest_empty_level": {"over_the_film's_valence_edge_eV": 2.86, "share_on_the_guest": 0.45}, "film's_strain_energy_eV": 0.46, "atoms_within_3.6_Å_of_the_guest_xyz": "O 1.06 -2.06 0.37; O -0.14 0.31 2.33; O -2.91 -0.85 -0.01; La 2.91 1.22 0.11; O -1.47 -0.93 -2.66; La -0.25 -2.76 -1.58; La -2.36 -0.19 2.15; La -0.91 2.69 -1.56; O 1.43 2.83 -0.90; La 1.16 -1.57 2.79"}, "highest_top": {"distance_from_the_lowest_site_Å": 10.3, "film's_bonds_changed_since_then": {"broken": {"Hf–O": 3, "La–O": 2}, "made": {"Hf–O": 1, "La–O": 3}}, "neighbours_Å": "O 2.24, O 2.56, La 2.91, La 2.95, Hf 3.01", "guest's_Bader_charge_e": 0.07, "cell's_moment_μB": 1.0, "guest's_Hirshfeld_moment_μB": 0.36, "highest_filled_level": {"over_the_film's_valence_edge_eV": 2.49, "share_on_the_guest": 0.4}, "lowest_empty_level": {"over_the_film's_valence_edge_eV": 3.27, "share_on_the_guest": 0.37}, "film's_strain_energy_eV": 2.06, "atoms_within_3.6_Å_of_the_guest_xyz": "O 0.33 1.00 -1.98; O -0.45 1.84 1.73; O -1.72 -1.17 1.92; O 2.68 0.60 0.93; La 0.93 0.19 2.75; La -1.44 -1.00 -2.37; Hf 2.85 -0.82 -0.52; O -1.66 -2.49 -0.69; O 1.67 -1.62 -2.03; La -2.66 1.29 1.54; La 2.12 2.67 -0.53; O -3.35 0.82 -0.66"}, "hops": [{"top_eV": 1.8, "neighbours_at_the_top_Å": "O 2.32, O 2.32, O 2.44, O 2.51, La 2.84", "next_site_eV": 1.23, "neighbours_there_Å": "O 2.26, O 2.30, O 2.44, La 2.95, La 3.01", "guest_moves_Å": 3.6, "film's_largest_move_Å": 1.6}, {"top_eV": 1.67, "neighbours_at_the_top_Å": "O 2.27, O 2.32, O 2.50, La 2.87", "next_site_eV": 0.09, "neighbours_there_Å": "O 2.24, O 2.40, La 3.20", "guest_moves_Å": 3.9, "film's_largest_move_Å": 1.7, "lesser_sites_passed": 3}, {"neighbours_at_the_top_Å": "O 2.24, O 2.56, La 2.91, La 2.95, Hf 3.01", "next_site_eV": 1.84, "neighbours_there_Å": "O 2.29, O 2.31, La 3.12", "guest_moves_Å": 5.4, "film's_largest_move_Å": 3.4, "lesser_sites_passed": 3}], "film's_bonds_changed_at_the_end": {"broken": {"Hf–O": 5, "La–O": 3}, "made": {"Hf–O": 1, "La–O": 4}}, "lasting_change_in_the_film_eV": 1.48}}, "cell 2": {"search": "8 paths that a learned potential proposed, 180 pulls and 11 bands met 71 sites and 28 converged saddles, in 8,166 force calls, of which the last 3,716 gained little or nothing.", "barrier_eV": {"r²SCAN+rVV10": 2.17, "PBEsol": 2.04, "HSE06": 2.2, "DD-PBE0": 2.2}, "r²SCAN": {"lowest_site": {"film's_bonds_changed": {"broken": {"Hf–O": 1, "La–O": 8}, "made": {"Hf–O": 2, "La–O": 3}}, "neighbours_Å": "O 2.23, O 2.48, La 3.08, La 3.09", "guest's_Bader_charge_e": 0.02, "cell's_moment_μB": 1.0, "guest's_Hirshfeld_moment_μB": 0.37, "highest_filled_level": {"over_the_film's_valence_edge_eV": 1.87, "share_on_the_guest": 0.43}, "lowest_empty_level": {"over_the_film's_valence_edge_eV": 2.73, "share_on_the_guest": 0.41}, "film's_strain_energy_eV": 0.49, "atoms_within_3.6_Å_of_the_guest_xyz": "O 0.32 -1.27 1.81; O 2.27 0.60 0.80; O 1.69 -0.20 -2.20; O -1.56 1.58 -2.00; La 0.98 2.32 -1.76; La -0.78 -0.81 -2.88; Hf 1.45 0.17 2.75; La -2.04 -0.95 2.19; O -0.42 1.08 3.03; Hf 3.20 -0.42 -0.85; O -3.22 0.86 1.05; O 2.44 -2.44 -0.52"}, "highest_top": {"distance_from_the_lowest_site_Å": 4.3, "film's_bonds_changed_since_then": {"broken": {"Hf–O": 2, "La–O": 6}, "made": {"Hf–O": 1, "La–O": 10}}, "neighbours_Å": "O 2.03, O 2.08, La 2.77, La 3.04", "guest's_Bader_charge_e": 0.1, "cell's_moment_μB": 1.0, "guest's_Hirshfeld_moment_μB": 0.2, "highest_filled_level": {"over_the_film's_valence_edge_eV": 2.87, "share_on_the_guest": 0.26}, "film's_strain_energy_eV": 2.13, "atoms_within_3.6_Å_of_the_guest_xyz": "O 0.68 1.75 -0.77; O -0.19 -1.76 1.10; O -0.06 -0.44 -2.72; La -2.26 -1.57 -0.36; Hf 0.94 2.46 1.24; O 0.80 0.96 2.64; Hf 1.54 0.91 -2.35; La 2.22 -0.85 1.89; O -1.05 2.85 0.73; O 2.80 1.50 0.92; La -1.18 -0.37 3.18"}, "hops": [{"top_eV": 0.96, "neighbours_at_the_top_Å": "O 2.19, La 2.86, La 3.30", "next_site_eV": 0.51, "neighbours_there_Å": "O 2.34, O 2.46, O 2.65, La 2.89, La 2.98", "guest_moves_Å": 1.3, "film's_largest_move_Å": 2.0}, {"top_eV": 1.07, "neighbours_at_the_top_Å": "O 2.01, O 2.10, O 2.50, La 2.91", "next_site_eV": 0.11, "neighbours_there_Å": "O 2.19, O 2.21, O 2.43, O 2.46, La 3.18", "guest_moves_Å": 4.4, "film's_largest_move_Å": 0.7, "lesser_sites_passed": 2}, {"top_eV": 2.15, "neighbours_at_the_top_Å": "O 2.11, O 2.13, O 2.58, La 2.89", "next_site_eV": 1.24, "neighbours_there_Å": "O 2.27, O 2.42, O 2.58, O 2.64, Hf 2.69, La 2.82, La 2.99", "guest_moves_Å": 5.0, "film's_largest_move_Å": 0.7, "lesser_sites_passed": 2}, {"neighbours_at_the_top_Å": "O 2.03, O 2.08, La 2.77, La 3.04", "next_site_eV": 1.43, "neighbours_there_Å": "O 2.18, O 2.22, O 2.50, La 2.74, Hf 2.83, La 3.35", "guest_moves_Å": 4.6, "film's_largest_move_Å": 0.7, "lesser_sites_passed": 1}, {"top_eV": 1.93, "neighbours_at_the_top_Å": "O 2.17, O 2.44, O 2.53, O 2.65, Hf 2.71, Hf 2.78, Hf 2.82", "next_site_eV": 1.28, "neighbours_there_Å": "O 2.26, O 2.37, O 2.38, O 2.67, Hf 2.72, Hf 2.95, La 3.01, La 3.32", "guest_moves_Å": 3.8, "film's_largest_move_Å": 1.1, "lesser_sites_passed": 2}, {"top_eV": 1.86, "neighbours_at_the_top_Å": "O 2.20, O 2.20, O 2.41, O 2.51, La 2.86, La 2.89", "next_site_eV": 0.0, "neighbours_there_Å": "O 2.23, O 2.48, La 3.08, La 3.09", "guest_moves_Å": 5.6, "film's_largest_move_Å": 2.0}], "film's_bonds_changed_at_the_end": "none", "lasting_change_in_the_film_eV": 0.0}}}, "doubts": ["Some of these results are doubtful; see the notes after them."], "notes_on_the_results": {"doubts": ["In cell 1 the guest leaves the film damaged, so a lower way probably exists, which may be a collective one."]}, "run_times": ["further relaxations at one charge, in r²SCAN at the searches' cutoff, in our DFT code, 2 runs (111 atoms): 133 to 154 s each on one H100.", "a stretch of the search for hops, in r²SCAN at the searches' cutoff, in our DFT code, 3 runs (111 atoms): 964 to 1,787 s each on one H100.", "single points in r²SCAN, with the search for lower states, in our DFT code, 7 runs (110 to 111 atoms): 305 to 1,672 s each on 8 vCPUs (AMD EPYC 9755).", "single points in r²SCAN, then r²SCAN+rVV10, then PBEsol, with the search for lower states, in our DFT code, 5 runs (111 atoms): 323 to 713 s each on 8 vCPUs (AMD EPYC 9755).", "single points in HSE06, then DD-PBE0, with the search for lower states, in our DFT code, 5 runs (111 atoms): 38 to 47 s each on one H100.", "relaxations of the film with the guest taken out, in r²SCAN at the searches' cutoff, in our DFT code, 2 runs (110 atoms): 518 to 620 s each on 4 vCPUs (AMD EPYC 9755).", "searches for saddles and their ends with a learned potential, and not DFT, 2 runs (111 atoms): 230 to 317 s each on one shared H100.", "saddles from proposed paths, in r²SCAN at the searches' cutoff, in our DFT code (111 atoms): 243 s on one H100."]}